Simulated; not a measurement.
{"material": "amorphous SiO₂/largely crystalline HfO₂ with an oxide layer of 75% Na and 25% In", "family": "dipole layers between amorphous silica and largely crystalline hafnia", "design": {"dopant": "In", "codopant": "Na", "share": 75}, "added_cations_1e14_per_cm2": {"In": 1.81, "Na": 5.44}, "method": "Learned potentials made this structure. NEP89 quenched the two films, and PET-MAD relaxed them, and then, with every mass set to 25 u, melted the middle of the stack at 5000 K, held it at 3200 K for 4.5 ps, cooled it to 1400 K in 9 ps and then to 100 K, and relaxed it. r²SCAN at 500 eV (PAW, Γ point, dipole correction) then relaxed it for up to 12 steps, towards 0.12 eV/Å. Atoms tagged 0 stayed where the potentials put them, and those tagged 2 moved as one body. The undoped stacks' and crystalline oxides' values were calculated beforehand in the DFT code, with the same PAW files. A threshold shift is the vacuum step of a blank, which is the same stack with a layer of HfO₂, less this stack's.", "check_against_measurements": "This method missed its check: for six elements, differences between mean shifts were 0.32 V off, where 0.25 was allowed and predicting no change gives 0.44. That supports a large change's direction, and not its size. The other quantities are unchecked. No measured shift was compared for In. No measured shift was compared for Na.", "limits": "There is no silicon channel, gate metal or fixed charge, and the layer was put at the interface by hand. The potentials have no explicit long-range electrostatics. PET-MAD's energies favour large dipoles more than r²SCAN's do, so it probably exaggerates differences between layers. The slab's free faces can set its gap. The melt's height is fixed by an assumed volume for each oxide, which the added thickness mostly repeats.", "note": "This is one small glass. Its step scatters from glass to glass by 0.6 to 1.2 V, depending on the layer, so only the mean of many is a prediction. A state's shares are as the DFT code divides it among the atoms, and another division would give other shares.", "zero_of_the_shifts": "The blank only adds HfO₂ to HfO₂, which should shift nothing, yet its vacuum step lies 0.26 ± 0.05 V from that of the stack with no layer, for an unknown cause. So the zero of these shifts is unsure by about that much, and those from the blank were mostly more negative than the measured ones.", "threshold_shift_of_all_cells_V": {"mean": -1.382, "standard_error": 0.087, "cells": 126, "mean_from_the_stack_with_no_layer": -1.115}, "r2SCAN": {"vacuum_step_hafnia_less_silica_eV": -0.694, "slab_gap_eV": 3.552, "highest_filled_state_shares": {"O": 0.94, "Si": 0.04, "Hf": 0.0, "Na": 0.02, "In": 0.0}, "lowest_empty_state_shares": {"O": 0.55, "Si": 0.2, "Hf": 0.07, "Na": 0.06, "In": 0.13}, "threshold_shift_V": -0.923, "largest_force_left_eV_per_angstrom": 0.964, "dopants": {"In": {"effective_coordination_number": 5.1, "oxygen_bond_angstrom": 2.117, "share_of_its_oxygens_on_Si": 0.22, "share_of_its_oxygens_on_Hf": 0.78}, "Na": {"effective_coordination_number": 3.9, "oxygen_bond_angstrom": 2.37, "share_of_its_oxygens_on_Si": 0.81, "share_of_its_oxygens_on_Hf": 0.33}}, "Si_O_Si_bridges": 42, "oxygens_on_one_Si": 12, "O_O_bonds": 0}, "structure_from_the_learned_potentials": {"cell_angstrom": [10.5, 10.5, 28.0], "elements": "O O O O Si O Si O O O O O Si O O Si Si Si O Si Si O O O Si O Si O O Si O O O Si O O O O O Si Si O O Si O O O O O Si Si O O O O O O Si Si O Si O O O Si Si O O Si O O Si O O Hf Hf O O O O O O O O O Hf Hf O Hf O Hf Hf Hf Hf O O Hf O Hf O O O O O O O O Hf Hf O Hf Hf Hf O O O Hf O O O O O O Hf O Hf O O O O O O Hf Hf O O O Hf O O O O Hf Hf O O Na In Na Na O In O Na O Na O Na", "tags": "10110000110111101011100100001110110111110001000101110100000011100101001011211212112221121211122221221211121222221122222121121111121221211112221211111111111111", "positions_angstrom": [[4.162, 8.881, 9.245], [8.443, 6.073, 7.613], [8.072, 3.701, 17.348], [5.056, 9.965, 11.631], [9.724, 2.888, 8.095], [2.887, 0.908, 7.799], [4.263, 3.494, 6.767], [10.034, 6.24, 5.603], [0.488, 9.012, 10.081], [1.221, 10.484, 12.033], [4.219, 4.968, 6.1], [7.527, 7.717, 13.995], [3.492, 1.772, 9.046], [4.304, 4.866, 12.1], [1.927, 6.838, 14.645], [7.697, 0.242, 5.624], [0.599, 6.155, 15.184], [8.454, 5.959, 5.98], [8.076, 2.602, 11.719], [3.524, 7.203, 14.511], [4.013, 6.325, 11.619], [3.634, 6.554, 7.962], [2.22, 6.694, 5.797], [0.252, 2.383, 11.576], [1.938, 1.7, 6.713], [7.77, 4.581, 5.39], [6.352, 8.117, 5.884], [4.83, 7.526, 5.74], [8.29, 5.698, 10.379], [5.107, 9.971, 10.07], [0.68, 4.529, 14.97], [3.028, 2.708, 6.011], [8.9, 8.737, 8.683], [8.909, 5.477, 9.01], [8.655, 2.882, 6.907], [9.232, 2.007, 9.342], [5.156, 6.707, 10.396], [3.867, 7.354, 12.921], [2.646, 1.899, 12.92], [9.292, 1.91, 10.987], [7.491, 9.409, 8.267], [9.236, 10.458, 5.181], [0.541, 7.594, 7.698], [10.428, 9.668, 11.492], [6.641, 9.567, 5.152], [3.904, 3.24, 8.359], [10.012, 4.357, 8.729], [6.689, 9.785, 9.601], [6.643, 8.289, 7.467], [3.936, 7.276, 9.414], [0.475, 3.116, 15.753], [2.396, 1.815, 10.232], [7.672, 0.173, 7.258], [9.778, 8.658, 12.608], [0.144, 10.117, 7.466], [0.609, 8.67, 5.297], [5.844, 3.1, 6.596], [0.024, 8.908, 8.546], [0.727, 7.261, 6.098], [7.322, 1.73, 5.072], [9.112, 8.002, 13.984], [9.852, 6.54, 14.212], [2.81, 6.805, 10.533], [1.306, 0.767, 5.541], [0.179, 10.134, 5.835], [1.712, 1.592, 11.717], [0.671, 2.4, 7.513], [4.386, 5.933, 15.12], [3.73, 6.478, 6.364], [7.495, 7.1, 5.338], [4.814, 0.986, 9.486], [7.357, 3.101, 5.979], [5.211, 5.478, 19.256], [2.431, 1.673, 18.75], [7.488, 7.148, 22.5], [1.568, 3.537, 18.896], [7.273, 1.231, 16.814], [8.636, 1.898, 22.928], [9.592, 2.326, 15.506], [8.962, 3.649, 21.115], [5.184, 2.046, 19.248], [8.087, 6.949, 17.08], [3.386, 5.394, 22.925], [0.988, 3.645, 20.922], [0.949, 8.897, 22.88], [1.22, 0.055, 18.722], [9.079, 1.893, 17.648], [8.637, 8.896, 22.928], [6.56, 3.689, 18.926], [6.237, 3.65, 20.915], [3.798, 8.885, 17.382], [3.386, 1.712, 16.797], [1.442, 7.027, 18.832], [7.488, 3.648, 22.501], [3.392, 8.901, 22.924], [6.196, 8.899, 22.869], [4.828, 8.9, 21.394], [2.937, 3.651, 17.326], [10.08, 8.898, 21.406], [3.391, 1.898, 22.924], [7.714, 5.486, 19.145], [3.708, 3.648, 21.107], [10.078, 0.11, 17.384], [4.76, 2.223, 15.361], [10.34, 8.528, 18.934], [3.712, 7.149, 21.115], [2.427, 5.325, 19.21], [4.827, 1.9, 21.394], [7.491, 0.147, 22.501], [0.947, 1.9, 22.882], [10.079, 1.899, 21.407], [2.241, 3.647, 22.504], [6.279, 0.381, 18.684], [5.62, 3.994, 17.157], [8.96, 7.151, 21.109], [6.191, 5.399, 22.872], [2.241, 7.148, 22.505], [6.238, 7.147, 20.913], [0.99, 7.151, 20.921], [2.394, 8.896, 19.037], [3.711, 0.151, 21.108], [7.124, 4.514, 14.75], [5.151, 8.863, 19.185], [2.246, 0.148, 22.506], [2.786, 7.087, 17.328], [6.539, 7.237, 18.786], [1.705, 2.105, 15.651], [10.436, 1.889, 19.266], [4.805, 0.205, 17.319], [0.944, 5.402, 22.873], [7.724, 1.883, 19.177], [8.634, 5.401, 22.924], [4.825, 5.398, 21.396], [9.155, 5.338, 17.749], [6.195, 1.901, 22.868], [2.31, 10.336, 16.931], [10.401, 5.462, 19.265], [6.548, 2.925, 15.793], [7.582, 9.169, 18.365], [8.964, 0.148, 21.115], [0.99, 0.147, 20.925], [6.239, 0.147, 20.915], [9.19, 8.743, 17.285], [10.075, 5.401, 21.4], [5.478, 7.231, 17.104], [9.532, 8.929, 15.265], [3.618, 3.644, 13.778], [4.026, 5.419, 17.432], [3.685, 10.278, 13.26], [0.606, 0.166, 15.095], [3.832, 8.599, 15.271], [6.479, 6.44, 15.257], [0.161, 3.628, 17.34], [6.364, 4.476, 11.108], [9.243, 0.254, 11.215], [7.07, 0.267, 11.981], [0.199, 6.537, 16.763], [8.947, 4.189, 13.202]]}, "structure_after_r2SCAN": {"cell_angstrom": [10.5, 10.5, 28.0], "elements": "O O O O Si O Si O O O O O Si O O Si Si Si O Si Si O O O Si O Si O O Si O O O Si O O O O O Si Si O O Si O O O O O Si Si O O O O O O Si Si O Si O O O Si Si O O Si O O Si O O Hf Hf O O O O O O O O O Hf Hf O Hf O Hf Hf Hf Hf O O Hf O Hf O O O O O O O O Hf Hf O Hf Hf Hf O O O Hf O O O O O O Hf O Hf O O O O O O Hf Hf O O O Hf O O O O Hf Hf O O Na In Na Na O In O Na O Na O Na", "tags": "10110000110111101011100100001110110111110001000101110100000011100101001011211212112221121211122221221211121222221122222121121111121221211112221211111111111111", "positions_angstrom": [[4.228, 8.951, 9.145], [8.443, 6.073, 7.613], [9.311, 3.651, 16.496], [5.089, 9.894, 11.578], [9.724, 2.888, 8.095], [2.887, 0.908, 7.799], [4.263, 3.494, 6.767], [10.034, 6.24, 5.603], [0.848, 9.162, 9.88], [1.511, 10.685, 11.969], [4.219, 4.968, 6.1], [8.476, 7.555, 13.516], [3.57, 1.78, 9.011], [4.973, 4.677, 11.613], [2.961, 7.1, 13.978], [7.697, 0.242, 5.624], [1.813, 6.123, 14.589], [8.454, 5.959, 5.98], [8.277, 2.319, 12.025], [4.619, 7.158, 14.032], [4.766, 6.182, 11.259], [3.634, 6.554, 7.962], [2.22, 6.694, 5.797], [0.309, 2.443, 11.344], [1.938, 1.7, 6.713], [7.77, 4.581, 5.39], [6.352, 8.117, 5.884], [4.83, 7.526, 5.74], [8.604, 5.903, 10.452], [5.16, 10.003, 10.036], [2.155, 4.553, 14.298], [3.028, 2.708, 6.011], [8.919, 8.76, 8.764], [9.01, 5.564, 9.014], [8.655, 2.882, 6.907], [9.15, 2.033, 9.35], [5.591, 6.775, 9.898], [5.139, 7.175, 12.496], [2.485, 2.452, 12.904], [9.338, 1.742, 10.983], [7.491, 9.409, 8.267], [9.236, 10.458, 5.181], [0.541, 7.594, 7.698], [10.857, 9.717, 11.327], [6.641, 9.567, 5.152], [3.904, 3.24, 8.359], [10.012, 4.357, 8.729], [6.747, 9.758, 9.626], [6.643, 8.289, 7.467], [4.158, 7.333, 9.292], [1.873, 2.943, 14.747], [2.604, 1.946, 10.285], [7.672, 0.173, 7.258], [10.514, 8.445, 12.186], [0.144, 10.117, 7.466], [0.609, 8.67, 5.297], [5.844, 3.1, 6.596], [0.024, 8.908, 8.546], [0.727, 7.261, 6.098], [7.322, 1.73, 5.072], [10.058, 7.79, 13.588], [10.869, 6.353, 13.781], [3.316, 6.723, 10.579], [1.306, 0.767, 5.541], [0.179, 10.134, 5.835], [1.78, 1.816, 11.66], [0.671, 2.4, 7.513], [5.282, 5.74, 14.583], [3.73, 6.478, 6.364], [7.495, 7.1, 5.338], [4.896, 1.002, 9.429], [7.357, 3.101, 5.979], [6.55, 5.303, 18.515], [3.72, 1.656, 18.14], [8.843, 7.025, 21.762], [2.765, 3.488, 18.111], [8.649, 1.1, 15.946], [9.99, 1.775, 22.189], [10.91, 2.199, 14.654], [10.317, 3.527, 20.376], [6.445, 1.891, 18.508], [9.457, 6.9, 16.598], [4.74, 5.272, 22.187], [2.343, 3.522, 20.184], [2.304, 8.775, 22.142], [2.516, 0.027, 18.032], [10.422, 1.862, 16.771], [9.992, 8.773, 22.19], [7.852, 3.552, 18.13], [7.591, 3.527, 20.177], [5.09, 8.853, 16.801], [4.814, 1.693, 16.294], [2.745, 6.949, 18.126], [8.843, 3.525, 21.763], [4.746, 8.779, 22.186], [7.55, 8.777, 22.131], [6.182, 8.777, 20.656], [4.177, 3.607, 16.627], [11.434, 8.776, 20.667], [4.745, 1.776, 22.185], [9.039, 5.287, 18.463], [5.062, 3.525, 20.368], [11.394, 0.036, 16.674], [5.942, 1.985, 14.526], [11.646, 8.486, 18.331], [5.066, 7.026, 20.376], [3.726, 5.252, 18.504], [6.182, 1.777, 20.656], [8.846, 0.024, 21.763], [2.301, 1.777, 22.144], [11.434, 1.776, 20.668], [3.596, 3.524, 21.766], [7.645, 0.293, 17.972], [6.774, 3.511, 16.394], [10.315, 7.028, 20.371], [7.546, 5.276, 22.134], [3.596, 7.025, 21.767], [7.592, 7.024, 20.175], [2.345, 7.028, 20.182], [3.664, 8.822, 18.372], [5.066, 0.028, 20.369], [8.076, 4.377, 13.906], [6.44, 8.678, 18.458], [3.6, 0.025, 21.768], [4.113, 7.044, 16.664], [7.894, 7.06, 18.091], [3.092, 1.947, 15.158], [11.698, 1.846, 18.495], [6.209, 0.106, 16.606], [2.298, 5.28, 22.135], [9.025, 1.807, 18.324], [9.988, 5.278, 22.186], [6.179, 5.275, 20.658], [10.45, 5.201, 17.042], [7.55, 1.778, 22.13], [3.704, 10.327, 16.355], [11.735, 5.244, 18.53], [7.735, 2.625, 14.877], [8.852, 9.078, 17.821], [10.318, 0.025, 20.377], [2.344, 0.024, 20.187], [7.593, 0.025, 20.177], [10.432, 8.704, 16.767], [11.43, 5.279, 20.662], [6.856, 6.899, 16.414], [10.588, 8.779, 14.746], [4.526, 3.669, 13.459], [5.272, 5.303, 16.829], [4.538, 10.902, 13.247], [1.577, 0.087, 14.45], [5.187, 8.489, 14.746], [7.412, 6.168, 14.582], [1.427, 3.483, 16.442], [7.124, 4.342, 11.519], [9.514, 0.1, 11.136], [7.355, -1.67, 11.828], [1.513, 6.447, 16.176], [10.053, 4.216, 12.667]]}, "run_times": ["melt and quench of 2 cells with the learned potential PET-MAD, 64 runs (158 atoms): 2,750 to 7,012 s each on 4 vCPUs (AMD EPYC, Intel Xeon).", "r²SCAN relaxation, 126 runs (158 atoms): 117 to 786 s each on 16 vCPUs (AMD EPYC, Intel Xeon).", "HSE06 single point, 4 runs (158 atoms): 365 to 646 s each on 16 vCPUs (AMD EPYC)."]}